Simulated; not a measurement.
{"material": "β-Al₁.₅In₀.₅O₃/β-Al₀.₇₅Ga₁.₂₅O₃ on β-Ga₂O₃(010)", "family": "junctions of β-Ga₂O₃'s alloys", "design": {"substrate": "beta-Ga2O3", "face": "010", "first": "beta-Al1.5In0.5O3", "second": "beta-Al0.75Ga1.25O3"}, "junction": "β-Al₁.₅In₀.₅O₃/β-Al₀.₇₅Ga₁.₂₅O₃ on β-Ga₂O₃(010)", "structure": "β-gallia", "substrate": "β-Ga₂O₃", "face": "(010)", "method": {"program": "dft", "version": "0.2.0 for most permittivities and relaxations of superlattices", "settings": "PAW at 520 eV. Each layer is relaxed in r²SCAN as a strained bulk crystal. Its band edges are those of a dielectric-dependent hybrid, which is PBE0 with its share of exact exchange set once to the inverse of the layer's electronic permittivity in r²SCAN. r²SCAN adds the shifts from a finer k-mesh and from spin–orbit coupling. The potentials at the atoms of an r²SCAN superlattice line up the two layers, whose middles are held while the interfaces relax, and the barriers are the mean of its two interfaces'."}, "check_against_measurements": {"summary": "The barrier for electrons was compared with 10 measured junctions of β-(Al,Ga)₂O₃ on β-Ga₂O₃ (Bhuiyan et al., 2020, 2021 and 2023; Wakabayashi et al., 2018), each a valence offset from photoemission plus measured gaps, with up to 52% Al, which was rounded to eighths. Its mean error was 0.07 eV in a value and 0.12 eV in a change between two junctions, but nine of the ten come from one laboratory and are uncertain by 0.15 to 0.2 eV, and four are on (100), which isn't offered here since its calculated value depends by up to 0.2 eV on where the alloy's cell is cut. The barrier for holes, on which the type of alignment rests, failed its check, and the face's effect, alloys with In or more Al, other substrates and the gaps are unchecked.", "properties": {"barrier for electrons": {"bar": "met", "least_change_taken_as_resolved": "0.2 eV"}}, "failed": {"barrier for holes": "an error in a change of 0.133 eV, against a bar of 0.06 and 0.125 for predicting no change"}}, "warnings": "An alloy is one small ordered cell, the interfaces are undoped, and the atoms don't vibrate. Whether a layer could be grown, or would relax its strain, separate or take another structure, is untested.", "definitions": "The barrier for electrons is the second layer's conduction edge less the first's, and that for holes is the first's valence edge less the second's. Of the four methods, the last is the result, and the only one that the check against measurements speaks of. The substrate only sets the lattice in the plane. Strain is positive under tension, against a lattice that in an alloy is interpolated linearly between calculated ones.", "barriers_from_the_first_layer_into_the_second_eV": {"r²SCAN": {"electrons": -0.066, "holes": -0.097}, "HSE06": {"electrons": 0.027, "holes": -0.099}, "dielectric-dependent hybrid": {"electrons": -0.042, "holes": -0.254}, "that hybrid with spin–orbit coupling": {"electrons": -0.042, "holes": -0.255}}, "calculated_alignment": "between straddling and staggered, as one barrier is under 0.1 eV", "layers": [{"material": "β-Al₁.₅In₀.₅O₃", "is_an_ordered_model_of_an_alloy": true, "strains_along_the_cell_vectors_in_the_plane_percent": [0.64, -0.24], "principal_strains_in_the_plane_percent": [-0.8, 0.88], "strain_along_the_growth_percent": 0.58, "mean_bonds_A": {"In–O": 2.139, "Al–O": 1.971, "Al–O in tetrahedra": 1.776}, "electronic_permittivity_r2scan": 3.22, "share_of_exact_exchange": 0.311, "orbitals_of_the_edges_r2scan": {"valence": {"O 2p": 0.969, "Al 3p": 0.02}, "conduction": {"O 2s": 0.283, "O 2p": 0.092, "In 5s": 0.316, "In 5p": 0.021, "Al 3s": 0.28, "Al 3p": 0.008}}, "gap_eV": {"r²SCAN": 3.667, "HSE06": 4.723, "dielectric-dependent hybrid": 6.077, "that hybrid with spin–orbit coupling": 6.079}, "structure_before_relaxing_A": {"symbols": ["O", "O", "O", "O", "O", "O", "O", "O", "O", "O", "O", "O", "In", "In", "Al", "Al", "Al", "Al", "Al", "Al"], "cell": [[5.809, 0.0, 0.0], [-2.925066, 11.899769, 0.0], [0.0, 0.0, 3.034343]], "positions": [[0.156354, 1.963462, 0.0], [2.764431, 2.05866, 0.0], [0.04208, 5.902285, 0.0], [2.841854, 5.997484, 0.0], [0.119503, 9.841109, 0.0], [2.72758, 9.936307, 0.0], [4.304387, 0.047599, 1.517172], [1.582036, 3.891225, 1.517172], [4.190113, 3.986423, 1.517172], [-1.306179, 7.913346, 1.517172], [1.301898, 8.008545, 1.517172], [-1.420453, 11.85217, 1.517172], [2.990452, 4.045922, 0.0], [-0.106518, 7.853848, 0.0], [1.356015, 1.903963, 1.517172], [1.527919, 9.995806, 1.517172], [4.354899, 1.070979, 0.0], [-1.470965, 10.82879, 0.0], [-0.008432, 4.878905, 1.517172], [2.892366, 7.020864, 1.517172]]}, "structure_after_relaxing_A": {"symbols": ["O", "O", "O", "O", "O", "O", "O", "O", "O", "O", "O", "O", "In", "In", "Al", "Al", "Al", "Al", "Al", "Al"], "cell": [[5.809, 0.0, 0.0], [-2.925066, 11.899769, 0.0], [0.0, 0.0, 3.052527]], "positions": [[0.15338, 1.749455, 0.0], [2.728299, 1.857822, 0.0], [0.085904, 5.69569, 0.0], [2.79803, 6.204079, 0.0], [0.155635, 10.041948, 0.0], [2.730554, 10.150314, 0.0], [4.316944, 0.107835, 1.526264], [1.409403, 3.697843, 1.526264], [4.307347, 3.949836, 1.526264], [-1.423413, 7.949934, 1.526264], [1.474531, 8.201926, 1.526264], [-1.433009, 11.791934, 1.526264], [2.915668, 4.030594, 0.0], [-0.031733, 7.869175, 0.0], [1.305074, 1.728429, 1.526264], [1.57886, 10.17134, 1.526264], [4.338338, 1.009316, 0.0], [-1.454404, 10.890453, 0.0], [0.005141, 4.781101, 1.526264], [2.878793, 7.118669, 1.526264]]}}, {"material": "β-Al₀.₇₅Ga₁.₂₅O₃", "is_an_ordered_model_of_an_alloy": true, "strains_along_the_cell_vectors_in_the_plane_percent": [1.24, 1.39], "principal_strains_in_the_plane_percent": [1.22, 1.45], "strain_along_the_growth_percent": -1.25, "mean_bonds_A": {"Al–O": 1.943, "Ga–O": 1.996, "Ga–O in tetrahedra": 1.851}, "electronic_permittivity_r2scan": 3.47, "share_of_exact_exchange": 0.288, "orbitals_of_the_edges_r2scan": {"valence": {"O 2p": 0.985, "Ga 4p": 0.005}, "conduction": {"O 2s": 0.302, "O 2p": 0.054, "Al 3s": 0.13, "Ga 4s": 0.495, "Ga 4p": 0.018}}, "gap_eV": {"r²SCAN": 3.505, "HSE06": 4.651, "dielectric-dependent hybrid": 5.781, "that hybrid with spin–orbit coupling": 5.781}, "structure_before_relaxing_A": {"symbols": ["O", "O", "O", "O", "O", "O", "O", "O", "O", "O", "O", "O", "Al", "Al", "Al", "Ga", "Ga", "Ga", "Ga", "Ga"], "cell": [[5.809, 0.0, 0.0], [-2.925066, 11.899769, 0.0], [0.0, 0.0, 2.967325]], "positions": [[0.156354, 1.963462, 0.0], [2.764431, 2.05866, 0.0], [0.04208, 5.902285, 0.0], [2.841854, 5.997484, 0.0], [0.119503, 9.841109, 0.0], [2.72758, 9.936307, 0.0], [4.304387, 0.047599, 1.483662], [1.582036, 3.891225, 1.483662], [4.190113, 3.986423, 1.483662], [-1.306179, 7.913346, 1.483662], [1.301898, 8.008545, 1.483662], [-1.420453, 11.85217, 1.483662], [2.990452, 4.045922, 0.0], [-0.106518, 7.853848, 0.0], [1.356015, 1.903963, 1.483662], [1.527919, 9.995806, 1.483662], [4.354899, 1.070979, 0.0], [-1.470965, 10.82879, 0.0], [-0.008432, 4.878905, 1.483662], [2.892366, 7.020864, 1.483662]]}, "structure_after_relaxing_A": {"symbols": ["O", "O", "O", "O", "O", "O", "O", "O", "O", "O", "O", "O", "Al", "Al", "Al", "Ga", "Ga", "Ga", "Ga", "Ga"], "cell": [[5.809, 0.0, 0.0], [-2.925066, 11.899769, 0.0], [0.0, 0.0, 2.95376]], "positions": [[0.21836, 1.962715, 0.0], [2.754704, 2.111545, -0.0], [0.033759, 5.935364, -0.0], [2.833933, 5.91884, 0.0], [0.085036, 9.783703, 0.0], [2.744145, 9.946777, -0.0], [4.305986, 0.058262, 1.47688], [1.589529, 3.864084, 1.47688], [4.138182, 4.002829, 1.47688], [-1.268801, 7.844284, 1.47688], [1.271935, 7.977441, 1.47688], [-1.406892, 11.941722, 1.47688], [2.953981, 4.054633, -0.0], [-0.094406, 7.811038, 0.0], [1.396392, 1.922382, 1.47688], [1.501408, 10.006443, 1.47688], [4.375224, 1.144055, -0.0], [-1.46109, 10.853336, -0.0], [-0.026263, 4.848927, 1.47688], [2.89422, 7.009311, 1.47688]]}}], "superlattice": {"thicknesses_A": {"β-Al₀.₇₅Ga₁.₂₅O₃": 10.3, "β-Al₁.₅In₀.₅O₃": 10.7}, "atoms_held": [2, 5, 9, 12, 16, 19, 22, 25, 29, 32, 36, 39, 44, 47, 50, 53, 58, 61, 64, 67, 71, 74, 78, 81, 85, 88, 93, 96, 100, 103, 107, 110, 113, 116, 121, 124, 127, 130, 135, 138], "structure_before_relaxing_A": {"symbols": ["O", "O", "O", "O", "O", "O", "O", "O", "O", "O", "O", "O", "O", "O", "O", "O", "O", "O", "O", "O", "O", "O", "O", "O", "O", "O", "O", "O", "O", "O", "O", "O", "O", "O", "O", "O", "O", "O", "O", "O", "O", "O", "Al", "Al", "Al", "Al", "Al", "Al", "Al", "Al", "Al", "Al", "Ga", "Ga", "Ga", "Ga", "Ga", "Ga", "Ga", "Ga", "Ga", "Ga", "Ga", "Ga", "Ga", "Ga", "Ga", "Ga", "Ga", "Ga", "O", "O", "O", "O", "O", "O", "O", "O", "O", "O", "O", "O", "O", "O", "O", "O", "O", "O", "O", "O", "O", "O", "O", "O", "O", "O", "O", "O", "O", "O", "O", "O", "O", "O", "O", "O", "O", "O", "O", "O", "O", "O", "In", "In", "In", "In", "In", "In", "In", "Al", "Al", "Al", "Al", "Al", "Al", "Al", "Al", "Al", "Al", "Al", "Al", "Al", "Al", "Al", "Al", "Al", "Al", "Al", "Al", "Al"], "cell": [[5.809, 0.0, 0.0], [-2.925066, 11.899769, 0.0], [0.0, 0.0, 21.022004]], "positions": [[0.21836, 1.962715, 0.0], [0.21836, 1.962715, 2.95376], [0.21836, 1.962715, 5.90752], [0.21836, 1.962715, 8.86128], [2.754704, 2.111545, 2.95376], [2.754704, 2.111545, 5.90752], [2.754704, 2.111545, 8.86128], [0.033759, 5.935364, 0.0], [0.033759, 5.935364, 2.95376], [0.033759, 5.935364, 5.90752], [0.033759, 5.935364, 8.86128], [2.833933, 5.91884, 2.95376], [2.833933, 5.91884, 5.90752], [2.833933, 5.91884, 8.86128], [0.085036, 9.783703, 0.0], [0.085036, 9.783703, 2.95376], [0.085036, 9.783703, 5.90752], [0.085036, 9.783703, 8.86128], [2.744145, 9.946777, 2.95376], [2.744145, 9.946777, 5.90752], [2.744145, 9.946777, 8.86128], [4.305986, 0.058262, 1.47688], [4.305986, 0.058262, 4.43064], [4.305986, 0.058262, 7.3844], [1.589529, 3.864084, 1.47688], [1.589529, 3.864084, 4.43064], [1.589529, 3.864084, 7.3844], [1.589529, 3.864084, 10.33816], [4.138182, 4.002829, 1.47688], [4.138182, 4.002829, 4.43064], [4.138182, 4.002829, 7.3844], [-1.268801, 7.844284, 1.47688], [-1.268801, 7.844284, 4.43064], [-1.268801, 7.844284, 7.3844], [-1.268801, 7.844284, 10.33816], [1.271935, 7.977441, 1.47688], [1.271935, 7.977441, 4.43064], [1.271935, 7.977441, 7.3844], [1.518174, 0.041953, 1.47688], [1.518174, 0.041953, 4.43064], [1.518174, 0.041953, 7.3844], [1.518174, 0.041953, 10.33816], [2.953981, 4.054633, 0.0], [2.953981, 4.054633, 2.95376], [2.953981, 4.054633, 5.90752], [2.953981, 4.054633, 8.86128], [-0.094406, 7.811038, 2.95376], [-0.094406, 7.811038, 5.90752], [-0.094406, 7.811038, 8.86128], [1.396392, 1.922382, 1.47688], [1.396392, 1.922382, 4.43064], [1.396392, 1.922382, 7.3844], [1.501408, 10.006443, 1.47688], [1.501408, 10.006443, 4.43064], [1.501408, 10.006443, 7.3844], [1.501408, 10.006443, 10.33816], [4.375224, 1.144055, 0.0], [4.375224, 1.144055, 2.95376], [4.375224, 1.144055, 5.90752], [4.375224, 1.144055, 8.86128], [-1.46109, 10.853336, 2.95376], [-1.46109, 10.853336, 5.90752], [-1.46109, 10.853336, 8.86128], [-0.026263, 4.848927, 1.47688], [-0.026263, 4.848927, 4.43064], [-0.026263, 4.848927, 7.3844], [2.89422, 7.009311, 1.47688], [2.89422, 7.009311, 4.43064], [2.89422, 7.009311, 7.3844], [2.89422, 7.009311, 10.33816], [0.15338, 1.749455, 11.864423], [0.15338, 1.749455, 14.91695], [0.15338, 1.749455, 17.969477], [2.728299, 1.857822, 11.864423], [2.728299, 1.857822, 14.91695], [2.728299, 1.857822, 17.969477], [2.728299, 1.857822, -0.0], [0.085904, 5.69569, 11.864423], [0.085904, 5.69569, 14.91695], [0.085904, 5.69569, 17.969477], [2.79803, 6.204079, 11.864423], [2.79803, 6.204079, 14.91695], [2.79803, 6.204079, 17.969477], [2.79803, 6.204079, -0.0], [0.155635, 10.041948, 11.864423], [0.155635, 10.041948, 14.91695], [0.155635, 10.041948, 17.969477], [2.730554, 10.150314, 11.864423], [2.730554, 10.150314, 14.91695], [2.730554, 10.150314, 17.969477], [2.730554, 10.150314, -0.0], [4.316944, 0.107835, 10.33816], [4.316944, 0.107835, 13.390687], [4.316944, 0.107835, 16.443214], [4.316944, 0.107835, 19.495741], [1.409403, 3.697843, 13.390687], [1.409403, 3.697843, 16.443214], [1.409403, 3.697843, 19.495741], [4.307347, 3.949836, 10.33816], [4.307347, 3.949836, 13.390687], [4.307347, 3.949836, 16.443214], [4.307347, 3.949836, 19.495741], [-1.423413, 7.949934, 13.390687], [-1.423413, 7.949934, 16.443214], [-1.423413, 7.949934, 19.495741], [1.474531, 8.201926, 10.33816], [1.474531, 8.201926, 13.390687], [1.474531, 8.201926, 16.443214], [1.474531, 8.201926, 19.495741], [-1.433009, 11.791934, 13.390687], [-1.433009, 11.791934, 16.443214], [-1.433009, 11.791934, 19.495741], [2.915668, 4.030594, 11.864423], [2.915668, 4.030594, 14.91695], [2.915668, 4.030594, 17.969477], [-0.031733, 7.869175, 11.864423], [-0.031733, 7.869175, 14.91695], [-0.031733, 7.869175, 17.969477], [-0.031733, 7.869175, -0.0], [1.305074, 1.728429, 10.33816], [1.305074, 1.728429, 13.390687], [1.305074, 1.728429, 16.443214], [1.305074, 1.728429, 19.495741], [1.57886, 10.17134, 13.390687], [1.57886, 10.17134, 16.443214], [1.57886, 10.17134, 19.495741], [4.338338, 1.009316, 11.864423], [4.338338, 1.009316, 14.91695], [4.338338, 1.009316, 17.969477], [-1.454404, 10.890453, 11.864423], [-1.454404, 10.890453, 14.91695], [-1.454404, 10.890453, 17.969477], [-1.454404, 10.890453, -0.0], [0.005141, 4.781101, 10.33816], [0.005141, 4.781101, 13.390687], [0.005141, 4.781101, 16.443214], [0.005141, 4.781101, 19.495741], [2.878793, 7.118669, 13.390687], [2.878793, 7.118669, 16.443214], [2.878793, 7.118669, 19.495741]]}, "structure_after_relaxing_A": {"symbols": ["O", "O", "O", "O", "O", "O", "O", "O", "O", "O", "O", "O", "O", "O", "O", "O", "O", "O", "O", "O", "O", "O", "O", "O", "O", "O", "O", "O", "O", "O", "O", "O", "O", "O", "O", "O", "O", "O", "O", "O", "O", "O", "Al", "Al", "Al", "Al", "Al", "Al", "Al", "Al", "Al", "Al", "Ga", "Ga", "Ga", "Ga", "Ga", "Ga", "Ga", "Ga", "Ga", "Ga", "Ga", "Ga", "Ga", "Ga", "Ga", "Ga", "Ga", "Ga", "O", "O", "O", "O", "O", "O", "O", "O", "O", "O", "O", "O", "O", "O", "O", "O", "O", "O", "O", "O", "O", "O", "O", "O", "O", "O", "O", "O", "O", "O", "O", "O", "O", "O", "O", "O", "O", "O", "O", "O", "O", "O", "In", "In", "In", "In", "In", "In", "In", "Al", "Al", "Al", "Al", "Al", "Al", "Al", "Al", "Al", "Al", "Al", "Al", "Al", "Al", "Al", "Al", "Al", "Al", "Al", "Al", "Al"], "cell": [[5.809, 0.0, 0.0], [-2.925066, 11.899769, 0.0], [0.0, 0.0, 21.022004]], "positions": [[0.224413, 1.884072, -0.044787], [0.229939, 1.950337, 2.932957], [0.21836, 1.962715, 5.90752], [0.233252, 1.887131, 8.875512], [2.753298, 2.095563, 2.952686], [2.754704, 2.111545, 5.90752], [2.75331, 2.087036, 8.859574], [0.051689, 5.746214, -0.095326], [0.033793, 5.919936, 2.926091], [0.033759, 5.935364, 5.90752], [0.056484, 5.928698, 8.929148], [2.800325, 5.881658, 2.970052], [2.833933, 5.91884, 5.90752], [2.812416, 5.895991, 8.868796], [0.127295, 10.01129, -0.094667], [0.096784, 9.801483, 2.948621], [0.085036, 9.783703, 5.90752], [0.098857, 9.814221, 8.849484], [2.743285, 10.010371, 2.946597], [2.744145, 9.946777, 5.90752], [2.730726, 10.00866, 8.883771], [4.306802, 0.092174, 1.454499], [4.305986, 0.058262, 4.43064], [4.302809, 0.071039, 7.392434], [1.588741, 3.831354, 1.462607], [1.589529, 3.864084, 4.43064], [1.585958, 3.858779, 7.377353], [1.489997, 3.808981, 10.23985], [4.104879, 4.00513, 1.494173], [4.138182, 4.002829, 4.43064], [4.14651, 4.011833, 7.350018], [-1.38018, 7.871076, 1.66838], [-1.268801, 7.844284, 4.43064], [-1.268023, 7.827786, 7.356661], [-1.337294, 7.917416, 10.147691], [1.343557, 8.031397, 1.594245], [1.271935, 7.977441, 4.43064], [1.274863, 7.973499, 7.370448], [1.520159, -0.000702, 1.398166], [1.518174, 0.041953, 4.43064], [1.525174, 0.029003, 7.392243], [1.503898, -0.035178, 10.427015], [2.930311, 4.013732, 0.029145], [2.94195, 4.02822, 2.972801], [2.953981, 4.054633, 5.90752], [2.951619, 4.017744, 8.795566], [-0.086131, 7.828509, 3.009091], [-0.094406, 7.811038, 5.90752], [-0.071237, 7.842067, 8.791023], [1.399146, 1.872522, 1.441431], [1.396392, 1.922382, 4.43064], [1.393873, 1.896791, 7.391122], [1.565219, 10.075322, 1.431271], [1.501408, 10.006443, 4.43064], [1.503151, 10.035565, 7.395878], [1.546482, 10.094776, 10.404248], [4.364311, 1.112867, -0.070816], [4.381964, 1.140832, 2.948765], [4.375224, 1.144055, 5.90752], [4.369893, 1.130768, 8.892095], [-1.440552, 10.869494, 2.929634], [-1.46109, 10.853336, 5.90752], [-1.450173, 10.858126, 8.889933], [-0.037121, 4.788207, 1.469622], [-0.026263, 4.848927, 4.43064], [-0.022718, 4.8705, 7.406092], [2.865001, 6.942428, 1.484222], [2.89422, 7.009311, 4.43064], [2.894281, 6.998032, 7.387583], [2.886275, 7.047623, 10.29982], [0.155282, 1.828708, 11.879773], [0.15338, 1.749455, 14.91695], [0.15136, 1.811982, 17.968058], [2.742388, 1.908226, 11.859587], [2.728299, 1.857822, 14.91695], [2.737178, 1.883753, 17.970946], [2.746672, 2.069157, -0.026873], [0.03815, 5.653161, 11.871031], [0.085904, 5.69569, 14.91695], [0.028468, 5.643515, 17.988449], [2.815344, 6.19023, 11.936236], [2.79803, 6.204079, 14.91695], [2.768742, 6.182267, 17.93477], [2.807075, 5.960925, -0.10305], [0.129015, 10.002527, 11.919551], [0.155635, 10.041948, 14.91695], [0.154224, 10.018866, 17.965446], [2.764689, 10.085684, 11.937811], [2.730554, 10.150314, 14.91695], [2.740789, 10.140169, 17.949004], [2.773296, 10.099771, -0.104661], [4.309507, 0.11209, 10.41757], [4.320908, 0.104783, 13.393277], [4.316944, 0.107835, 16.443214], [4.324189, 0.084518, 19.42631], [1.434358, 3.709005, 13.380726], [1.409403, 3.697843, 16.443214], [1.487191, 3.76723, 19.589052], [4.251262, 4.004616, 10.140749], [4.311456, 3.912488, 13.381586], [4.307347, 3.949836, 16.443214], [4.207496, 3.960436, 19.686323], [-1.421008, 7.961383, 13.380445], [-1.423413, 7.949934, 16.443214], [-1.480962, 7.91068, 19.49592], [1.332678, 8.060789, 10.214811], [1.448117, 8.189823, 13.377505], [1.474531, 8.201926, 16.443214], [1.455509, 8.148378, 19.506899], [-1.430662, 11.821801, 13.406147], [-1.433009, 11.791934, 16.443214], [-1.417472, 11.855249, 19.457475], [2.96692, 4.068848, 11.802406], [2.915668, 4.030594, 14.91695], [2.942041, 4.049685, 18.015925], [-0.078921, 7.811996, 11.811677], [-0.031733, 7.869175, 14.91695], [-0.049721, 7.826527, 17.990898], [-0.112225, 7.848266, 0.025496], [1.35561, 1.830986, 10.388042], [1.315465, 1.767026, 13.408784], [1.305074, 1.728429, 16.443214], [1.356938, 1.811464, 19.464338], [1.558445, 10.148401, 13.416999], [1.57886, 10.17134, 16.443214], [1.569187, 10.130252, 19.443024], [4.352112, 1.055924, 11.906256], [4.338338, 1.009316, 14.91695], [4.349848, 1.034751, 17.944832], [-1.452658, 10.894074, 11.908222], [-1.454404, 10.890453, 14.91695], [-1.447254, 10.887101, 17.963407], [-1.449129, 10.917469, -0.073514], [-0.003208, 4.813074, 10.303755], [0.007473, 4.758921, 13.398819], [0.005141, 4.781101, 16.443214], [-0.029686, 4.720794, 19.516244], [2.873093, 7.141459, 13.416386], [2.878793, 7.118669, 16.443214], [2.84168, 7.029744, 19.491105]]}}, "run_times": ["r²SCAN relaxation of a strained layer in the DFT code, 2 runs (20 atoms): 20 to 41 s each on 16 vCPUs (AMD EPYC).", "r²SCAN bands and permittivity of a strained layer in the DFT code, 2 runs (20 atoms): 238 to 255 s each on 16 vCPUs (AMD EPYC).", "r²SCAN, HSE06, dielectric-dependent hybrid and spin–orbit levels of a strained layer in the DFT code, 2 runs (20 atoms): 62 to 111 s each on 16 vCPUs (AMD EPYC, Intel Xeon).", "r²SCAN relaxation of the superlattice (140 atoms): 168 s on 16 vCPUs (Intel Xeon)."]}